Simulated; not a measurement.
{"formula": "NiRh3Ir12", "space_group": "P4/mmm", "property": "orbital make-up of the electronic states", "method": {"name": "r²SCAN, with Löwdin's projections of the states", "program": "our DFT code", "known_error": "In our tests on 61 crystals, our DFT code and VASP agreed within 0.05 eV on a centre and 1 point on a share nine times in ten, but another choice of orbitals often changes a share by 10 to 60% of itself, and typically moves a centre by 0.1 eV, or by 0.3 for an early metal's d and 0.7 for a metal's p."}, "notes": ["Our DFT code projects the states on free atoms' orbitals, made orthogonal by Löwdin's method, and our own script averages over energy, so counts and shares are approximate.", "A shell's centre is the mean energy of the middle 80% of its filled states, over all its element's atoms, and its marks are the means around their 10% and 90% points. Its count includes its share of the bonds, so a formally empty shell has one too.", "Energies are from the Fermi level, and states are counted down to −12 eV. A shell may have gaps between its marks, so its centre is a mean and needn't be a level. Weight in a distant band can pull a mark far out, and the centre too.", "Densities of states are of both spins, and are converged to about 5%, except beside narrow peaks and in dips. Those at the Fermi level are averaged over about 0.1 eV, so beside a steep edge they take in its tail.", "The rest of the states lies in shells that aren't named, such as most elements' outer s, or in no orbital, as between the atoms. Most metals' empty p shells aren't projected on, so their neighbours' counts and shares take in part of that weight.", "These states are calculated without spin–orbit coupling, which would split Ir 5d.", "The remaining notes are on the crystal's structure and ground state.", "r²SCAN can give a metal moments that are too large, or that the real one lacks, and can choose the wrong order."], "caution": "The crystal's structure or ground state is in some doubt; see the notes after the results.", "values": {"filled_shells": {"Ni 3d": {"electrons_per_atom": 8.7, "centre_eV": -2.41, "lower_mark_eV": -4.6, "upper_mark_eV": -0.8}, "Rh 4d": {"electrons_per_atom": 8.1, "centre_eV": -3.64, "lower_mark_eV": -6.6, "upper_mark_eV": -1.0}, "Ir 5d": {"electrons_per_atom": 7.8, "centre_eV": -3.8, "lower_mark_eV": -6.7, "upper_mark_eV": -0.8}}, "states_at_the_fermi_level_per_eV_per_atom": 0.95, "mean_states_per_eV_per_atom_in_ranges_from_the_fermi_level": {"−1.5 to 0 eV": 1.02, "−0.3 to 0 eV": 0.98, "0 to 0.3 eV": 1.06, "0 to 1.5 eV": 1.02}, "shares_at_the_fermi_level_percent": {"Ir 5d": 73, "Rh 4d": 16, "Ni 3d": 6, "the rest": 5}, "states_at_the_fermi_level_per_eV_per_atom_of_its_element": {"Ni 3d": 0.9, "Rh 4d": 0.83, "Ir 5d": 0.92}}, "structure": {"cell": {"a": 3.824, "c": 15.249}, "sites": [["Ni", "1a", 0, 0, 0], ["Rh", "1b", 0, 0, 0.5], ["Rh", "2g", 0, 0, 0.248], ["Ir", "1c", 0.5, 0.5, 0], ["Ir", "1d", 0.5, 0.5, 0.5], ["Ir", "2h", 0.5, 0.5, 0.2487], ["Ir", "4i", 0, 0.5, 0.1228], ["Ir", "4i", 0, 0.5, 0.3739]], "relaxed_in": "r²SCAN", "starting_structure": "a calculated one from the Alexandria database"}, "ground_state": {"method": "r²SCAN", "program": "our DFT code", "energy_above_hull_meV_per_atom": 33, "magnetic_order": "ferromagnetic", "kind_of_order_is_decided_in_this_method": false}, "notes_on_the_results": {"notes": ["Within 1.5 eV of the Fermi level the density of states, per eV and atom and averaged over about 0.1 eV, is highest (1.41) at +0.50 eV. Within 1.5 eV of the Fermi level it is lowest (0.48) at the upper end of that range.", "The remaining notes are on the crystal's structure and ground state.", "The magnetic order is undecided, since the lowest states are too close to rank with confidence."]}, "run_times": {"this_property": ["Our DFT code, r²SCAN single point with density of states (16 atoms, 243 k-points, 1,445-point k-mesh for the density of states, spin-polarised): 1.8 min on 16 vCPUs (Intel Xeon)."]}}